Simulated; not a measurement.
{"formula": "Sr3CaRhO6", "space_group": "R-3c", "property": "infrared spectrum", "method": {"name": "PBEsol+U (U = 3.5 eV on Rh), from the harmonic vibrations at Γ and the Born charges", "program": "dft", "known_error": "In our tests of r²SCAN on 200 measured infrared and Raman lines of 41 crystals, half of the frequencies were within 1.6% and nine in ten within 7%, soft ones worst, but no intensity was compared with a measurement; none of those tests was on a magnet or was in PBEsol+U."}, "notes": ["Those differ slightly, which adds to the error of any difference between the runs, and can by itself fail a check.", "By symmetry, the optical modes are 4A1g + 10Eg, seen in Raman spectra alone; 6A2u + 11Eu, seen in infrared spectra alone; and 5A1u + 6A2g, seen in neither.", "The magnetic order has less symmetry than the atoms, and the modes are averaged over its domains, so any splitting that it causes is left out.", "The lines are at their harmonic, transverse frequencies. Stability away from Γ wasn't calculated. Intensities are areas, averaged over directions and for a mole of the formula as it's written. A relative one has the largest as 100, and is null where symmetry forbids the line. Brackets give the direction of the field that is absorbed. Only the main shares of the kinetic energy are given. A line with no motion named may still stretch bonds.", "The remaining notes are on the crystal's structure and ground state.", "r²SCAN can choose the wrong magnetic order, or give one to a crystal that really has none."], "caution": "The crystal's structure or ground state is in some doubt; see the notes after the results.", "structure": {"cell": {"a": 9.716, "c": 11.435}, "sites": [["Sr", "18e", 0.3653, 0, 0.25], ["Ca", "6a", 0, 0, 0.25], ["Rh", "6b", 0, 0, 0], ["O", "36f", 0.0238, 0.1794, 0.395]], "relaxed_in": "r²SCAN", "starting_structure": "a calculated one from the Materials Cloud three-dimensional crystals database, as copied in the data set Massive Atomic Diversity"}, "values": {"infrared_active_lines": 17, "strongest_line_cm-1": 472, "its_intensity_km_per_mol": 1702, "total_intensity_km_per_mol": 7579, "highest_polar_longitudinal_frequency_cm-1": 581, "lines": [{"frequency_cm-1": 116, "symmetry": "A1g", "relative_intensity": null, "raman_active": true, "kinetic_energy": "Sr 100%"}, {"frequency_cm-1": 116, "symmetry": "Eg", "relative_intensity": null, "raman_active": true, "kinetic_energy": "Sr 80%"}, {"frequency_cm-1": 118, "symmetry": "Eu (⊥ c)", "relative_intensity": 1, "raman_active": false, "kinetic_energy": "Sr 96%"}, {"frequency_cm-1": 118, "symmetry": "A2g", "relative_intensity": null, "raman_active": false, "kinetic_energy": "Sr 97%"}, {"frequency_cm-1": 123, "symmetry": "A2u (∥ c)", "relative_intensity": 0, "raman_active": false, "kinetic_energy": "Sr 91%"}, {"frequency_cm-1": 125, "symmetry": "Eg", "relative_intensity": null, "raman_active": true, "kinetic_energy": "Sr 78%"}, {"frequency_cm-1": 144, "symmetry": "Eu (⊥ c)", "relative_intensity": 2, "raman_active": false, "kinetic_energy": "Sr 47%, Rh 37%"}, {"frequency_cm-1": 149, "symmetry": "A2u (∥ c)", "relative_intensity": 9, "raman_active": false, "kinetic_energy": "Sr 52%, Rh 25%"}, {"frequency_cm-1": 156, "symmetry": "A1u", "relative_intensity": null, "raman_active": false, "kinetic_energy": "Sr 91%"}, {"frequency_cm-1": 157, "symmetry": "Eg", "relative_intensity": null, "raman_active": true, "kinetic_energy": "Sr 90%"}, {"frequency_cm-1": 164, "symmetry": "A2g", "relative_intensity": null, "raman_active": false, "kinetic_energy": "Sr 89%"}, {"frequency_cm-1": 170, "symmetry": "Eu (⊥ c)", "relative_intensity": 29, "raman_active": false, "kinetic_energy": "Rh 46%, Sr 27%, O 26%", "motion": "shifts RhO₆ groups"}, {"frequency_cm-1": 188, "symmetry": "Eu (⊥ c)", "relative_intensity": 46, "raman_active": false, "kinetic_energy": "Sr 63%, O 19%"}, {"frequency_cm-1": 194, "symmetry": "A2g", "relative_intensity": null, "raman_active": false, "kinetic_energy": "O 97%", "motion": "turns RhO₆ groups"}, {"frequency_cm-1": 204, "symmetry": "A1u", "relative_intensity": null, "raman_active": false, "kinetic_energy": "Rh 65%, O 27%", "motion": "shifts RhO₆ groups"}, {"frequency_cm-1": 205, "symmetry": "Eg", "relative_intensity": null, "raman_active": true, "kinetic_energy": "Sr 49%, Ca 25%, O 25%"}, {"frequency_cm-1": 217, "symmetry": "A1g", "relative_intensity": null, "raman_active": true, "kinetic_energy": "O 100%", "motion": "turns RhO₆ groups"}, {"frequency_cm-1": 233, "symmetry": "Eu (⊥ c)", "relative_intensity": 0, "raman_active": false, "kinetic_energy": "Ca 75%"}, {"frequency_cm-1": 251, "symmetry": "A2u (∥ c)", "relative_intensity": 0, "raman_active": false, "kinetic_energy": "O 97%", "motion": "bends RhO₆ groups"}, {"frequency_cm-1": 255, "symmetry": "Eg", "relative_intensity": null, "raman_active": true, "kinetic_energy": "O 96%", "motion": "turns RhO₆ groups"}, {"frequency_cm-1": 270, "symmetry": "A2g", "relative_intensity": null, "raman_active": false, "kinetic_energy": "Ca 59%, O 30%"}, {"frequency_cm-1": 291, "symmetry": "A1u", "relative_intensity": null, "raman_active": false, "kinetic_energy": "O 98%", "motion": "bends RhO₆ groups"}, {"frequency_cm-1": 304, "symmetry": "Eg", "relative_intensity": null, "raman_active": true, "kinetic_energy": "O 66%, Ca 33%"}, {"frequency_cm-1": 307, "symmetry": "A2u (∥ c)", "relative_intensity": 45, "raman_active": false, "kinetic_energy": "Ca 66%, O 21%"}, {"frequency_cm-1": 321, "symmetry": "Eu (⊥ c)", "relative_intensity": 13, "raman_active": false, "kinetic_energy": "O 79%, Rh 20%", "motion": "bends RhO₆ groups"}, {"frequency_cm-1": 339, "symmetry": "Eu (⊥ c)", "relative_intensity": 7, "raman_active": false, "kinetic_energy": "O 89%", "motion": "bends RhO₆ groups"}, {"frequency_cm-1": 345, "symmetry": "Eg", "relative_intensity": null, "raman_active": true, "kinetic_energy": "O 97%", "motion": "bends RhO₆ groups"}, {"frequency_cm-1": 367, "symmetry": "Eu (⊥ c)", "relative_intensity": 0, "raman_active": false, "kinetic_energy": "O 99%", "motion": "bends RhO₆ groups"}, {"frequency_cm-1": 371, "symmetry": "Eg", "relative_intensity": null, "raman_active": true, "kinetic_energy": "O 97%", "motion": "bends RhO₆ groups"}, {"frequency_cm-1": 398, "symmetry": "A2u (∥ c)", "relative_intensity": 68, "raman_active": false, "kinetic_energy": "O 77%, Rh 16%", "motion": "bends RhO₆ groups"}, {"frequency_cm-1": 400, "symmetry": "A2g", "relative_intensity": null, "raman_active": false, "kinetic_energy": "O 68%, Ca 32%", "motion": "bends RhO₆ groups"}, {"frequency_cm-1": 406, "symmetry": "Eu (⊥ c)", "relative_intensity": 13, "raman_active": false, "kinetic_energy": "O 91%", "motion": "bends RhO₆ groups"}, {"frequency_cm-1": 436, "symmetry": "A1g", "relative_intensity": null, "raman_active": true, "kinetic_energy": "O 100%", "motion": "bends RhO₆ groups"}, {"frequency_cm-1": 471, "symmetry": "A1u", "relative_intensity": null, "raman_active": false, "kinetic_energy": "O 86%", "motion": "bends RhO₆ groups"}, {"frequency_cm-1": 472, "symmetry": "Eu (⊥ c)", "relative_intensity": 100, "raman_active": false, "kinetic_energy": "O 75%, Rh 23%", "motion": "stretches Rh–O antisymmetrically"}, {"frequency_cm-1": 472, "symmetry": "A2u (∥ c)", "relative_intensity": 47, "raman_active": false, "kinetic_energy": "O 71%, Rh 21%", "motion": "stretches Rh–O antisymmetrically"}, {"frequency_cm-1": 485, "symmetry": "Eg", "relative_intensity": null, "raman_active": true, "kinetic_energy": "O 100%", "motion": "stretches Rh–O antisymmetrically"}, {"frequency_cm-1": 508, "symmetry": "A1u", "relative_intensity": null, "raman_active": false, "kinetic_energy": "O 87%", "motion": "stretches Rh–O antisymmetrically"}, {"frequency_cm-1": 520, "symmetry": "Eg", "relative_intensity": null, "raman_active": true, "kinetic_energy": "O 97%", "motion": "stretches Rh–O antisymmetrically"}, {"frequency_cm-1": 521, "symmetry": "Eu (⊥ c)", "relative_intensity": 63, "raman_active": false, "kinetic_energy": "O 82%, Rh 17%", "motion": "stretches Rh–O antisymmetrically"}, {"frequency_cm-1": 552, "symmetry": "A2g", "relative_intensity": null, "raman_active": false, "kinetic_energy": "O 100%", "motion": "stretches Rh–O symmetrically"}, {"frequency_cm-1": 582, "symmetry": "A1g", "relative_intensity": null, "raman_active": true, "kinetic_energy": "O 100%", "motion": "stretches Rh–O symmetrically"}]}, "ground_state": {"method": "r²SCAN", "program": "dft", "energy_above_hull_meV_per_atom": 0, "magnetic_order": "ferromagnetic"}, "notes_on_the_results": {"notes": ["In r²SCAN the gap is under 0.3 eV, so the crystal was relaxed again in PBEsol+U, with a U of 3.5 eV on Rh. These results are for that crystal, and the structure that is given is the one from which it began. The new cell is 2.1% smaller, and its gap on the k-mesh is 0.38 eV.", "The Born charges, as means over directions and each element's atoms, are 2.65 for Sr, 2.25 for Ca, 3.16 for Rh and −2.23 for O.", "The remaining notes are on the crystal's structure and ground state.", "A distortion to a lower symmetry strains the crystal by up to 0.8% and shifts atoms by up to 0.04 Å, which is averaged out in the structure that is given.", "Without a U, the gap in r²SCAN of a compound with moments on an open d shell can be several times too narrow.", "The ground state leaves out spin–orbit coupling, which is strong on Rh, and can change or remove the moments, and with them the order and any gap."]}, "run_times": {"this_property": ["PBEsol+U single point, 8 runs (22 atoms, spin-polarised): from 13 s (16 k-points, light settings) to 30 s (32 k-points) on 4 vCPUs (AMD EPYC), summing to 2.5 min.", "PBEsol+U single point (22 atoms, 128 k-points, spin-polarised): 43 s on 16 vCPUs (Intel Xeon).", "PBEsol+U search for the lowest filling of the orbitals, 2 runs (22 atoms, 12 k-points, spin-polarised, light settings): 14 s to 2.3 min each on 4 vCPUs (AMD EPYC).", "PBEsol+U single point, 2 runs (22 atoms, spin-polarised): 19 s (16 k-points, light settings) and 35 s (32 k-points) on 4 vCPUs (AMD EPYC).", "PBEsol+U relaxation, 2 runs (22 atoms, spin-polarised): 25 s (128 k-points, 2 steps) and 26 s (54 k-points, 8 steps) on 16 vCPUs (AMD EPYC).", "PBEsol+U single point with band energies, 2 runs (22 atoms, 128 k-points, spin-polarised): 26 s (bands at 15 k-points) and 30 s (bands at 114 k-points) on 16 vCPUs (AMD EPYC).", "PBEsol+U DFPT Γ-point phonons, permittivity and Born charges with their ground state (22 atoms, 128 k-points, 128-point k-mesh for the field's response in a reduced basis, spin-polarised): 86 min on 16 vCPUs (Intel Xeon).", "Together these used 24 vCPU-hours."]}}